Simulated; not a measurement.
{"formula": "Sr3YRhO6", "space_group": "R-3c", "property": "refractive index and optical absorption", "method": {"name": "r²SCAN by independent particles, moved to HSE06's gap, without excitons, local fields, phonons or spin–orbit coupling", "program": "dft", "known_error": "In our tests on 54 crystals with direct gaps over 1.2 eV, it missed the refractive index measured below the gap by 3% on average, while Abbe numbers were about a quarter too high, and absorption near the edge was often only half the measured."}, "notes": ["If this gap lies between the filled and the empty d levels of Rh, excitations within that shell can absorb light far below it.", "The onsets share the error of HSE06's gap. In our tests on 13 compounds of Ru, Rh or Os without moments, to which it gave under 2.3 eV, HSE06's gap was always wider than the measured one, by 0.35 eV on average.", "Coordinates of k are in the reciprocal axes of the conventional cell.", "The remaining notes are on the crystal's structure and ground state.", "In our tests on compounds of Rh, Ir, Pd, Pt or Au with oxygen or a halogen, the gap in r²SCAN was typically 30 to 50% narrower than HSE06's, which may itself be too wide."], "values": {"refractive_index_at_long_wavelengths": 2.03, "electronic_permittivity": 4.12, "refractive_index_at_589_nm": 2.08, "refractive_index_at_589_nm_by_polarisation": {"across c": 2.04, "along c": 2.16}, "birefringence_at_long_wavelengths": 0.11, "birefringence_at_589_nm": 0.123, "abbe_number": 30, "onset_of_direct_absorption_at_1_per_μm_eV": 4.19, "onset_above_band_gap_eV": 0.11, "onset_of_direct_absorption_at_10_per_μm_eV": 4.41, "direct_absorption_at_589_nm_per_μm": 0, "efficiency_of_an_ideal_solar_cell_0.5_μm_thick_by_direct_absorption_percent": 0.0}, "structure": {"cell": {"a": 9.774, "c": 11.335}, "sites": [["Sr", "18e", 0.3694, 0, 0.25], ["Y", "6a", 0, 0, 0.25], ["Rh", "6b", 0, 0, 0], ["O", "36f", 0.0225, 0.179, 0.3877]], "relaxed_in": "r²SCAN", "starting_structure": "a calculated one from the Materials Project"}, "ground_state": {"method": "r²SCAN", "program": "dft", "energy_above_hull_meV_per_atom": 0, "magnetic_order": "none"}, "notes_on_the_results": {"notes": ["Every transition is moved up by 1.47 eV, which makes the least direct gap 4.16 eV, as in HSE06. The band gap in HSE06 is 4.08 eV, and without phonons nothing is absorbed between the two.", "The transition across r²SCAN's least direct gap, at the zone-boundary point k = (0.5, 0.5, 0), is forbidden or nearly so: its Kane energy 2|p|²/m is under 0.01 eV. The first transition at that point whose mean Kane energy is 1 eV or more lies 1.67 eV higher.", "The polarisations' onsets lie close together: their spread, from where one reaches 1 per μm to where all do, is 0.01 eV.", "Up to 11 eV, the mean ε₂, smoothed, has peaks of 1.1 at 4.5 eV, 5.7 at 6.3 eV, 5.4 at 7.2 eV and 5.5 at 7.8 eV."]}, "run_times": {"this_property": ["HSE06 single point with band energies (22 atoms, 32 k-points, bands at 1 k-point): 81 s on 16 vCPUs (Intel Xeon).", "r²SCAN single point with independent-particle optics, 2 runs (22 atoms, 54 k-points): 11 s (1 k-point for the optics, 85 empty bands) and 8.6 min (117 empty bands) on 4 vCPUs (AMD EPYC).", "Together these used 57 vCPU-minutes."]}}